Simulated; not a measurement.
{"formula": "CsAuBrCl2", "space_group": "I4/mmm", "property": "relaxed structure and formation energy", "method": {"name": "r²SCAN+rVV10", "program": "dft"}, "notes": ["A learned potential took the relaxation's first steps, and DFT finished it. No distortion of lower symmetry was looked for, except any that an order of spins or orbitals brings, so the crystal may be unstable against one.", "The values with spin–orbit coupling rest on a further run, with no atom moved. All the others leave it out.", "The hull is built from a list of measured and predicted phases of these elements, in the same method. Most of those were relaxed by a learned potential and then loosely by DFT, which in a few left the potential's cell as it was.", "In our tests the cohesive energies of 22 transition metals missed by 0.4 eV per atom on average, and a compound carries its elements' errors in proportion.", "A label such as Au1 counts that element's sites, in the structure's order.", "The formation energy is relative to bcc Cs, fcc Au, solid Br₂ and Cl₂ molecules.", "Our list of phases has no other structure of this formula, so none was compared."], "caution": "Some of these results are doubtful; see the notes after them.", "structure": {"cell": {"a": 7.409, "c": 11.186}, "sites": [["Cs", "4d", 0, 0.5, 0.25], ["Au", "2a", 0, 0, 0], ["Au", "2b", 0, 0, 0.5], ["Br", "4e", 0, 0, 0.2177], ["Cl", "8h", 0.2763, 0.2763, 0]], "relaxed_in": "r²SCAN+rVV10", "before_relaxation": {"source": "a calculated one from the Open Quantum Materials Database", "space_group": "I4/mmm", "cell": {"a": 7.597, "c": 11.471}, "sites": [["Cs", "4d", 0, 0.5, 0.25], ["Au", "2a", 0, 0, 0], ["Au", "2b", 0, 0, 0.5], ["Br", "4e", 0, 0, 0.2143], ["Cl", "8h", 0.2796, 0.2796, 0]]}}, "values": {"formation_energy_eV_per_atom": -1.209, "energy_above_hull_meV_per_atom": 15, "cohesive_energy_eV_per_atom": 2.95, "band_gap_eV": 0.64, "gap_is_direct": false, "least_direct_gap_eV": 0.68, "density_g_per_cm3": 5.2, "volume_Å3_per_atom": 30.7, "magnetic_order": "none", "formation_energy_with_spin_orbit_eV_per_atom": -1.208, "band_gap_with_spin_orbit_eV": 0.63, "least_direct_gap_with_spin_orbit_eV": 0.66, "dimensions_of_bonding": 3, "is_polar": false, "nearest_neighbours_Å": {"Au–Cl": 2.34, "Au–Br": 2.44, "Cs–Br": 3.72}, "neighbours": {"Cs": "4 Br at 3.72 Å and 8 Cl at 3.84 Å [CsBr₄Cl₈ cuboctahedron]", "Au1": "2 Br at 2.44 Å (180° apart) and 4 Cl at 2.89 Å", "Au2": "4 Cl at 2.34 Å and 2 Br at 3.16 Å [AuCl₄ square]", "Br": "2 Au at 2.44 and 3.16 Å (180° apart) and 4 Cs at 3.72 Å", "Cl": "2 Au at 2.34 and 2.89 Å (180° apart) and 4 Cs at 3.84 Å"}, "lowest_mixture_of_other_formulas": [{"formula": "CsAuCl3", "space_group": "I4/mmm", "share_of_atoms": 0.5, "formation_energy_eV_per_atom": -1.32, "structure_is_from": "the Materials Project"}, {"formula": "CsAuBr2Cl", "space_group": "I4/mmm", "share_of_atoms": 0.5, "formation_energy_eV_per_atom": -1.128, "structure_is_from": "OQMD"}], "energy_above_that_mixture_meV_per_atom": 15}, "notes_on_the_results": {"notes": ["With a gap as narrow as this crystal's, r²SCAN+rVV10 can put the wrong valley lowest, as it does in Ge.", "Through its 2 Br and 4 Cl, each Au shares corners with 6 Au (Au–Cl/Br–Au 180°). That count leaves out Cs.", "No moments survive from a start with parallel spins.", "The band gap is indirect, from a point near k = (0.4, 0, 0) to a point near k = (0.5, 0, 0.17). At their nearest, the two edges' k-points lie 0.13 Å⁻¹ apart. The least direct gap lies at a point near k = (0.47, 0, 0). Here k is in the reciprocal axes of the conventional cell.", "In our tests on compounds of Rh, Ir, Pd, Pt or Au with oxygen or a halogen, so narrow a gap in r²SCAN+rVV10 was typically 45 to 65% narrower than HSE06's, which may itself be too wide."], "on_the_method": {"known_error": "On compounds with a large volume per atom in our tests, it missed measured formation enthalpies by 0.06 eV per atom and volumes by 1.7% on average. Its competing phases and elements may have used any of our builds. Put on one zero, their energies agreed within 0.13 meV per atom in nine of ten, but about one magnetic run in fifty ended in another state."}}, "run_times": {"relaxation_and_ground_state": ["The learned potential PET-MAD, first guess at the structure, which DFT may not use (10 atoms): 15 s on 4 vCPUs (AMD EPYC).", "r²SCAN+rVV10 single point, 3 runs (10 atoms): from 9 s (75 k-points) to 12 s (5×5×5 k-mesh) on 4 vCPUs (Intel Xeon), summing to 31 s.", "r²SCAN+rVV10 relaxation (10 atoms, 3×3×3 k-mesh, 5 steps): 11 s on 4 vCPUs (Intel Xeon).", "r²SCAN+rVV10 single point with band energies (10 atoms, 75 k-points, bands at 63 k-points): 7 s on 16 vCPUs (Intel Xeon).", "r²SCAN+rVV10 single point with band energies (10 atoms, 75 k-points, bands at 17 k-points): 21 s on 4 vCPUs (AMD EPYC).", "r²SCAN+rVV10+SOC single point with band energies (10 atoms, 75 k-points, bands at 13 k-points): 6 s on 16 vCPUs (AMD EPYC).", "Together these used 8.7 vCPU-minutes."]}}